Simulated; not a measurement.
{"formula": "La3Ag2Zn", "space_group": "P4/mmm", "property": "Bader charges", "method": {"name": "r²SCAN, with Bader's analysis of the density", "program": "our DFT code", "known_error": "In our tests on over 100 crystals, our DFT code's and VASP's mean charges of an element differed by 0.01 e in the median, and by about 0.3 e at most, in perchlorates, where our DFT code's match a calculation with all the electrons."}, "notes": ["Sites are numbered by element in the order of the structure's list, and are given only where an element's atoms differ by 0.05 e or more.", "A Bader charge is not an oxidation state: in a salt it's usually smaller, and in an alloy it also counts how the atoms share the space.", "Our own script averages the atoms' charges, and gives any maximum of the density on a bond between two like atoms of a non-metal or metalloid to those atoms.", "Electrons between the atoms, as in an electride, count as an atom's unless the density has a maximum there."], "values": {"mean_charges_e": {"La": 1.25, "Ag": -1.28, "Zn": -1.19}, "charges_of_unlike_sites_e": {"La1": 1.33, "La2": 1.21}, "mean_basin_volumes_Å3": {"La": 25.2, "Ag": 30.5, "Zn": 27.0}}, "structure": {"cell": {"a": 3.804, "c": 11.31}, "sites": [["La", "1a", 0, 0, 0], ["La", "2g", 0, 0, 0.3414], ["Ag", "2h", 0.5, 0.5, 0.1702], ["Zn", "1d", 0.5, 0.5, 0.5]], "relaxed_in": "r²SCAN", "starting_structure": "a calculated one from the Alexandria database"}, "ground_state": {"method": "r²SCAN", "program": "our DFT code", "energy_above_hull_meV_per_atom": 2, "magnetic_order": "none"}, "run_times": {"this_property": ["Our DFT code, r²SCAN single point with Bader charges (6 atoms, 486 k-points): 18 s on 4 vCPUs (AMD EPYC)."]}}